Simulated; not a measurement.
{"formula": "Ta2NiIr", "space_group": "P4/mmm", "property": "optical response and colour of a metal", "method": {"name": "r²SCAN", "program": "dft", "known_error": "In our tests on 21 metals, its reflectance near 633 nm missed the measured one by 4 percentage points in the median, but by 19 to 28 in copper, TiN and AuAl₂, and in an earlier test by 38 in VN."}, "notes": ["The spectrum is that of independent particles, without local fields or spin–orbit coupling. The free electrons' damping isn't calculated, but taken as 0.1 eV. The transitions between bands are smeared by 0.1 eV, and their lifetimes, which would smooth peaks and dips, are left out.", "A reflectance is a flat surface's at normal incidence, and the colour is that of its mirror reflection in daylight. They and ε are means over polarisations. The film is free-standing and has that mean ε, and the sunlight is AM1.5G. The sphere is far smaller than the wavelength, and a value for a range is a mean over photon energy. The dip is the lowest clear local minimum from 390 to 750 nm, and its place is only rough.", "The lowest plasmon is taken as the first energy at which ε₁ rises through zero with an ε₂ under 2, or under 5 if that zero is sharp. The strongest peak of energy loss can lie far higher. Over 8 eV ε₁ often grazes zero, so the plasmon can be many eV wide, and another zero could have counted. Its energy hasn't been tested against measurement."], "structure": {"cell": {"a": 3.935, "c": 3.866}, "sites": [["Ta", "2e", 0, 0.5, 0.5], ["Ni", "1a", 0, 0, 0], ["Ir", "1c", 0.5, 0.5, 0]], "relaxed_in": "r²SCAN", "starting_structure": "a calculated one from the Alexandria database"}, "values": {"unscreened_plasma_energy_of_free_electrons_eV": 6.35, "polarisation_of_plasmon_and_onset": "none, as they are those of the mean ε", "lowest_plasmon_eV": 15.27, "interband_onset_eV": null, "reflectance_percent": {"450 nm": 57, "550 nm": 62, "633 nm": 60, "650 nm": 59}, "permittivity_at_633_nm": {"ε1": 1.3, "ε2": 32}, "dip_in_reflectance": {"wavelength_nm": 720, "reflectance_percent": 57}, "interband_ε2": {"0.5 eV": 57, "0.75 eV": 38, "1 eV": 30, "1.25 eV": 29, "1.5 eV": 28, "2 eV": 31, "3 eV": 17, "5 eV": 12}, "colour_CIELAB": {"L*": 83, "a*": -3, "b*": 3, "C*": 4}, "sunlight_absorbed_by_an_opaque_piece_percent": 36, "daylight_through_a_10_nm_film_percent": 14, "width_of_hyperbolic_range_eV": 0.0, "absorption_of_a_small_sphere_in_water_um2_per_um3": {"400 to 700 nm": 11, "700 to 1350 nm": 4.7}, "mean_interband_ε2_from_800_to_2500_nm": 34}, "ground_state": {"method": "r²SCAN", "program": "dft", "energy_above_hull_meV_per_atom": 104, "magnetic_order": "none"}, "notes_on_the_results": {"notes": ["The free electrons' plasma energy is 6.35 eV (6.3 across c and 6.4 along c). The mean ε₁ first rises through zero at 1.60 eV, but with an ε₂ of 28 that is too damped to count as a plasmon. The lowest zero that is sharp, or has little loss, is the plasmon at 15.27 eV.", "The mean ε₂ of the transitions between bands is already over 1 at 0.3 eV, the lowest energy that is looked at, so no onset is given. A clear window, in which it stays under 1 just above the plasmon, is looked for only where the plasmon lies under 5 eV.", "At 633 nm, depending on the polarisation, it reflects 63% across c and 53% along c, a contrast of 10 points.", "The absorption of a small sphere of it in water has no strong, clear peak between 0.5 and 5 eV, but rises to 42 μm² per μm³ by 5 eV. The sphere's plasmon needs ε₁ near −3.5 and a small ε₂.", "From 1.98 eV to 3.79 eV, ε₁ is negative for one polarisation and positive for another. But to count as hyperbolic it has to be larger in size than ε₂ in both, and no such range is 0.05 eV wide. Within that stretch it comes nearest at 3.34 eV, where ε is −3.2 + 15i across c and 3.1 + 15i along c."]}, "run_times": {"this_property": ["r²SCAN single point with independent-particle optics (4 atoms, 972 k-points, 71 bands, k·p interpolation between the k-points): 72 s on 4 vCPUs (Intel Xeon)."]}}